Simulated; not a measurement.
{"formula": "Y4Co16B3C", "space_group": "P-6m2", "property": "magnetic ground state among collinear orders", "method": {"name": "r²SCAN", "program": "dft", "known_error": "On metals of V to Ni other than oxides and halides in our tests, it told rightly whether a magnet has a net moment or is an antiferromagnet in 82 of 96, made strong magnets' net moments 14% too large on average, and gave moments to 13 of 22 that have no magnetic order. Its competing phases and elements may have used any of our builds. Put on one zero, their energies agreed within 0.13 meV per atom in nine of ten, but about one magnetic run in fifty ended in another state."}, "notes": ["The moments are spins alone, and a site's is that within a sphere whose radius is about 0.4 of its atom's shortest bond.", "A label such as Y1 counts that element's sites, in the structure's order.", "Moments that are too large can reverse the polarisation's sign, as they do in iron.", "r²SCAN puts the magnetic metals Cr, Fe and Co too low in energy beside many of their compounds, so one that has been made can seem unstable, most of all where that element is among its competing phases.", "In our tests r²SCAN made most magnetic metals' net moments too large, a few by over half. A weak moment can be several times too large, and even a large one may not be real."], "caution": "Some of these results are doubtful; see the notes after them.", "values": {"magnetic_order": "ferromagnetic", "kind_of_order_is_decided_in_this_method": false, "net_moment_μB_per_formula_unit": 17.37, "magnetisation_T": 0.69, "site_moments_μB": {"Y1": -0.21, "Y2": -0.19, "Y3": -0.19, "Co1": 1.94, "Co2": 1.94, "Co3": [1.31, 1.08], "Co4": [1.15, 0.99, 0.81], "B1": -0.08, "B2": -0.06, "B3": -0.08, "C": -0.03}, "spin_polarisation_at_fermi_level_percent": -30, "list_of_orders": [{"order": "parallel spins with another filling of the orbitals", "energy_meV_per_magnetic_atom": -6.5}, {"order": "spins opposed in none of the Co2–Co3 pairs at 2.40 Å, none of the Co1–Co4 pairs at 2.41 Å, all of the Co4–Co4 pairs at 2.76 Å and all of the Co3–Co3 pairs at 2.91 Å", "energy_meV_per_magnetic_atom": -4.8}, {"order": "spins opposed in none of the Co2–Co3 pairs at 2.40 Å, none of the Co1–Co4 pairs at 2.41 Å, none of the Co4–Co4 pairs at 2.76 Å and all of the Co3–Co3 pairs at 2.91 Å", "energy_meV_per_magnetic_atom": -2.8}, {"order": "parallel spins", "energy_meV_per_magnetic_atom": 0}, {"order": "spins opposed in all of the Co2–Co3 pairs at 2.40 Å, none of the Co1–Co4 pairs at 2.41 Å, all of the Co4–Co4 pairs at 2.76 Å and all of the Co3–Co3 pairs at 2.91 Å", "energy_meV_per_magnetic_atom": 90}]}, "structure": {"cell": {"a": 5.027, "c": 13.38}, "sites": [["Y", "1a", 0, 0, 0], ["Y", "1b", 0, 0, 0.5], ["Y", "2g", 0, 0, 0.2521], ["Co", "2h", "1/3", "2/3", 0.2532], ["Co", "2i", "2/3", "1/3", 0.2508], ["Co", "6n", 0.4998, 0.5002, 0.108], ["Co", "6n", 0.502, 0.498, 0.3975], ["B", "1c", "1/3", "2/3", 0], ["B", "1d", "1/3", "2/3", 0.5], ["B", "1e", "2/3", "1/3", 0], ["C", "1f", "2/3", "1/3", 0.5]], "relaxed_in": "r²SCAN", "starting_structure": "a calculated one from the Materials Project"}, "ground_state": {"method": "r²SCAN", "program": "dft", "energy_above_hull_meV_per_atom": 84}, "notes_on_the_results": {"notes": ["By their coarse meshes of k-points, the list's energies can be several meV off.", "The polarisation is averaged over about 0.1 eV, and is negative since it favours the minority spin.", "The magnetic order is undecided, since no other order was obtained on this structure. The values are for the one that reached it.", "This is the lowest state found from 77 collinear starts. The list's distances and energies, per Co, are from rougher runs with fewer k-points, on the structure to which parallel spins first relaxed. The lowest of them is this state. The list leaves out further states, from −2.6 up.", "Parallel spins gain 9.4 meV per Co by a distortion that changes the crystal's symmetry, to which an opposed start led. No other order was obtained there, so none is compared with it.", "A distortion to a lower symmetry strains the crystal by up to 0.4% and shifts atoms by up to 0.03 Å, which is averaged out in the structure that is given."]}}